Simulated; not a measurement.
{"formula": "Cu2CdSiSe2S2", "space_group": "C2", "property": "point defect", "of": {"defect": "S on Se's site"}, "method": {"name": "HSE06 supercell at one k-point, with the atoms held where r²SCAN left them after a search in PBEsol, and corrected for its size", "program": "VASP 6.6.1, with our DFT code for the band gap and the permittivities, and pydefect 0.10.1 for the correction"}, "notes": ["Charges from +2 to −2 were calculated, in a supercell of 48 atoms whose images lie 10.3 Å apart. There, at one mean-value k-point, away from Γ, VASP relaxed 17 defect structures with PBEsol, and then, with r²SCAN, the best at each charge that the defect held. A relaxation stops, often at its first step in the second functional, once it is predicted to gain under 4 meV more in the first or 8 meV in the second, and that gain is counted. One that runs out of steps may have up to 50 meV left. The size correction (after Kumagai and Oba) uses a static permittivity of 9.6 to 10.7 by axis.", "VASP then ran HSE06 on one of the defect's structures and on the perfect cell, with the atoms held. Those are the states that were stable in r²SCAN or might become so, and the hybrid hasn't tested any other charge. The valence-band top is the perfect cell's highest level, moved by r²SCAN's step from its k-point to the true top, and the gap of 1.9 eV is HSE06's by our DFT code.", "An electron that might trap itself beside it wasn't sought. Only the nearest neighbours are listed, so longer bonds may be left out.", "The remaining notes are on the crystal's structure and ground state.", "r²SCAN puts Cu's and Ag's filled d levels too high, so such a compound's gap is typically 0.6 to 1.1 eV too narrow, and can close."], "structure": {"cell": {"a": 11.878, "b": 5.59, "c": 5.598, "beta": 117.18}, "sites": [["Cu", "4c", 0.2504, 0, 0.2791], ["Cd", "2a", 0, 0.4972, 0], ["Si", "2b", 0, 0.018, 0.5], ["Se", "4c", 0.1342, 0.7866, 0.8546], ["S", "4c", 0.1269, 0.2277, 0.4059]], "relaxed_in": "r²SCAN", "starting_structure": "a calculated one from the Open Quantum Materials Database"}, "values": {"host_band_gap_eV": 1.86, "stable_charges": [0], "transition_levels": []}, "ground_state": {"method": "r²SCAN", "program": "our DFT code", "energy_above_hull_meV_per_atom": 12, "magnetic_order": "none"}, "notes_on_the_results": {"notes": ["The defect is neutral at every Fermi level, with no level found in the gap. No positive state was found to be stable in the gap. No negative state was found to be stable in the gap.", "Counting from the valence-band top, the study from r²SCAN's energies, in the same gap, has no level in the gap.", "At a charge of 0, it has 1 Si at 2.16 Å, 2 Cu at 2.31 Å and 1 Cd at 2.58 Å, where Se had 1 Si at 2.29 Å, 2 Cu at 2.44 Å and 1 Cd at 2.65 Å."], "on_the_method": {"known_error": "This sort of defect wasn't checked systematically, but donors' levels deeper than 0.1 eV were 0.3 eV from measured ones on average, and anion vacancies' 0.5 eV."}}, "run_times": {"this_property": ["Our DFT code, r²SCAN single point (8 atoms, 60 k-points): 9 s on 4 vCPUs (Intel Xeon 6975P-C).", "Our DFT code, HSE06 single point with band energies (8 atoms, 5×5×5 k-mesh, bands at 2 k-points): 2.1 min on 16 vCPUs (AMD EPYC).", "Our DFT code, r²SCAN single point with band energies (8 atoms, 128 k-points, bands at 4 k-points): 16 s on 4 vCPUs (AMD EPYC).", "Our DFT code, r²SCAN DFPT Γ-point phonons, permittivity and Born charges with their ground state (8 atoms, 128 k-points, 363-point k-mesh for the density and further k-points of its own for the field's response): 6.0 min on 4 vCPUs (Intel Xeon 6975P-C).", "pydefect, finite-size charge corrections, 14 runs: 2 to 4 s each on 4 vCPUs (AMD EPYC), summing to 45 s.", "Its runs, timed or not, include those on the perfect crystal, and the semilocal search for the defect's structures."]}}